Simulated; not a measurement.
{"formula": "NbMnP", "space_group": "P2_1/m", "property": "plasma frequency and Fermi velocity", "method": {"name": "r²SCAN", "program": "The DFT code and BoltzTraP2 26.3.1", "known_error": "In our tests on 28 metals, its plasma frequencies missed the measured ones by 13% in the median and were mostly too high, most of all in the magnets Fe and FeSn, at 1.7 and 2.6 times the measured."}, "notes": ["BoltzTraP2 interpolated the bands from 1694 irreducible k-points. The sums over the Fermi surface are at 300 K, without spin–orbit coupling. The plasma frequency is Drude's, unscreened. All electrons are taken to have one mean free path λ, which isn't calculated. Correlations that make electrons heavier are left out.", "These are the figures of the magnetic order that is given, and can change much with that order.", "The remaining notes are on the crystal's structure and ground state.", "A non-collinear magnetic order, of which none was calculated, may be lower.", "r²SCAN can give a metal moments that are too large, or that the real one lacks, and can choose the wrong order."], "caution": "The crystal's structure or ground state is in some doubt; see the notes after the results.", "structure": {"cell": {"a": 6.35, "b": 3.486, "c": 10.986, "beta": 90.11}, "sites": [["Nb", "2e", 0.0287, 0.25, 0.2175], ["Nb", "2e", 0.5376, 0.25, 0.1163], ["Nb", "2e", 0.6455, 0.25, 0.4157], ["Mn", "2e", 0.0082, 0.25, 0.5873], ["Mn", "2e", 0.1391, 0.25, 0.9589], ["Mn", "2e", 0.637, 0.25, 0.7052], ["P", "2e", 0.2415, 0.25, 0.4203], ["P", "2e", 0.2655, 0.25, 0.7505], ["P", "2e", 0.7619, 0.25, 0.9134]], "relaxed_in": "r²SCAN", "starting_structure": "a calculated one from the Alexandria database"}, "values": {"plasma_frequency_eV": 1.96, "rms_fermi_velocity_1e5_m_per_s": 2.1, "resistivity_times_mean_free_path_1e-16_ohm_m2": 30.0, "lowest_plasma_frequency_eV": 1.64, "highest_plasma_frequency_eV": 2.3, "resistivity_times_mean_free_path_along_best_axis_1e-16_ohm_m2": 22.8, "resistivity_times_mean_free_path_along_worst_axis_1e-16_ohm_m2": 39.7, "spin_polarisation_of_current_percent": -10}, "ground_state": {"method": "r²SCAN", "program": "dft", "energy_above_hull_meV_per_atom": 19, "magnetic_order": "ferrimagnetic", "kind_of_order_is_decided_in_this_method": false}, "notes_on_the_results": {"notes": ["The plasma frequency is 2.30 eV along b, 1.88 at 19° from a and 1.64 at 19° from the normal to the ab plane, with a root mean square of 1.96.", "The resistivity times λ is 22.8 × 10⁻¹⁶ Ω m² along b, 32.5 at 12° from a and 39.7 at 12° from the normal to the ab plane, with a harmonic mean of 30.0.", "The mean plasma frequency is 1.32 eV for the majority spin and 1.45 eV for the minority spin, which add in squares. In these sums the two spins have 0.29 and 0.16 states per eV and atom, with root-mean-square velocities of 1.77 and 2.59 × 10⁵ m/s. With one relaxation time, the current's spin polarisation is 10%, in favour of the minority spin.", "The remaining notes are on the crystal's structure and ground state.", "The crystal lies 19 meV per atom above another structure of this formula, one from the Materials Project in space group Pnma.", "The magnetic order is undecided, since the lowest states are too close to rank with confidence."]}, "run_times": {"this_property": ["r²SCAN single point with band energies, 11 runs (18 atoms, 384 k-points, spin-polarised): from 55 s (bands at 88 k-points) to 3.0 min (bands at 423 k-points) on 16 vCPUs, summing to 21 min.", "BoltzTraP2, band interpolation and Boltzmann transport, 4 runs (18 atoms): from 6 s (17 bands, 88 irreducible k-points) to 22 s (18 bands, 1,694 irreducible k-points) on 4 vCPUs (AMD EPYC), summing to 43 s.", "Together these used 5.6 vCPU-hours."]}}